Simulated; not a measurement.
{"formula": "Nb9VO25", "space_group": "I-4", "property": "phonon spectrum", "method": {"name": "harmonic phonons by finite displacements in r²SCAN", "program": "Our DFT code for the forces and phonopy 4.13 for the interpolation, with our own scripts for the force constants and sums", "known_error": "In our tests of r²SCAN, 11 of 136 crystals with a measured structure had an imaginary mode, and in 7 crystals whose lowest mode was at 20i to 73i cm⁻¹, VASP's lay within 9 cm⁻¹ of it."}, "notes": ["The force constants are from frozen waves at 4 distinct wavevectors, on a superlattice that is at least 7 Å across.", "The LO–TO splitting is from Born charges and ε∞ found by perturbation theory in our DFT code with r²SCAN.", "The optical frequencies at Γ are without the shift of the longitudinal modes.", "The zone's boundary is listed only where a wave doubles the cell.", "The dispersion's lines are in the reciprocal axes of the conventional cell, and run from Γ up to the wave that doubles the primitive cell. A point with * is interpolated, which is least sure for the lowest branches, and can make a real mode imaginary. At ζ = 0 the longitudinal modes have their shift for that direction. On a superlattice under 10 Å across, a low mode with * can be off by half or more, as one was in our test of HfVGe. Only the lowest and the highest modes are listed, and … stands for the rest.", "A negative frequency is an imaginary one.", "Wavevectors q are in the reciprocal axes of the conventional cell. After ≡ comes the shortest equivalent one.", "The remaining notes are on the crystal's structure and ground state.", "In our tests on thirteen oxides of pentavalent V, the gap in r²SCAN was from 13% narrower than the measured one to 30% wider, and more often wider."], "caution": "Some of these results are doubtful; see the notes after them.", "structure": {"cell": {"a": 15.79, "c": 3.818}, "sites": [["Nb", "2a", 0, 0, 0], ["Nb", "8g", 0.106, 0.2183, 0.0002], ["Nb", "8g", 0.1161, 0.6752, 0.992], ["V", "2c", 0, 0.5, 0.25], ["O", "2b", 0, 0, 0.5], ["O", "8g", 0.012, 0.7204, 0.9924], ["O", "8g", 0.0515, 0.116, 0.0013], ["O", "8g", 0.055, 0.4271, 0.4894], ["O", "8g", 0.112, 0.2513, 0.4979], ["O", "8g", 0.1473, 0.6584, 0.5012], ["O", "8g", 0.1764, 0.783, 0.0076]], "relaxed_in": "r²SCAN", "starting_structure": "a calculated one from the Materials Project"}, "values": {"has_imaginary_modes": true, "most_imaginary_frequency_cm-1": -137, "most_imaginary_at": "q = (0, 0, 1) ≡ (1, 0, 0)", "highest_frequency_cm-1": 1024, "optical_frequencies_at_gamma_cm-1": [-136, 69, 69, 69, 81, 81, 84, 92, 104, 108, 116, 116, 119, 120, 120, 124, 149, 156, 156, 158, 172, 176, 178, 178, 179, 195, 195, 208, 208, 209, 222, 228, 230, 230, 230, 247, 247, 249, 249, 258, 258, 260, 260, 267, 268, 268, 268, 278, 278, 278, 282, 288, 289, 289, 303, 303, 309, 318, 323, 323, 338, 338, 349, 358, 381, 402, 402, 410, 414, 433, 445, 445, 456, 457, 459, 459, 470, 471, 480, 480, 484, 484, 596, 596, 605, 605, 637, 637, 645, 656, 713, 722, 722, 839, 839, 879, 905, 933, 990, 995, 1001, 1001], "highest_longitudinal_frequency_at_gamma_cm-1": 1004, "frequencies_at_zone_boundary_cm-1": {"q = (0, 0, 1) ≡ (1, 0, 0)": [-137, 49, 55, 55, 59, 64, 64, 79, 90, 93, 93, 109, 112, 114, 115, 115, 119, 126, 134, 134, 147, 152, 152, 163, 172, 172, 183, 183, 200, 202, 202, 212, 220, 226, 233, 237, 237, 239, 243, 250, 250, 250, 257, 257, 260, 263, 263, 267, 267, 267, 268, 276, 278, 289, 289, 294, 298, 298, 307, 307, 329, 345, 348, 349, 349, 372, 372, 381, 411, 411, 411, 430, 433, 433, 443, 449, 456, 458, 463, 470, 470, 471, 481, 481, 532, 596, 596, 606, 606, 637, 637, 642, 660, 727, 727, 777, 858, 901, 901, 924, 985, 986, 998, 998, 1008], "q = (1/2, 1/2, 0)": [-137, 44, 47, 56, 56, 59, 72, 78, 78, 100, 101, 104, 107, 109, 114, 115, 121, 124, 132, 132, 146, 156, 162, 164, 171, 176, 184, 190, 190, 204, 213, 215, 220, 222, 229, 231, 233, 236, 246, 246, 250, 257, 257, 262, 262, 263, 264, 266, 266, 268, 270, 279, 284, 286, 287, 294, 297, 303, 306, 318, 319, 326, 334, 353, 359, 370, 374, 380, 398, 410, 414, 421, 432, 440, 448, 456, 459, 462, 464, 466, 472, 478, 483, 489, 515, 596, 596, 605, 606, 638, 641, 652, 654, 709, 729, 817, 819, 898, 906, 928, 980, 987, 998, 999, 1008], "q = (1/2, 0, 1/2)": [62, 74, 80, 90, 92, 93, 96, 100, 108, 115, 121, 131, 134, 144, 145, 149, 152, 157, 163, 177, 188, 190, 191, 193, 200, 204, 208, 210, 217, 224, 228, 232, 239, 252, 256, 262, 266, 275, 284, 288, 298, 300, 303, 304, 307, 311, 313, 317, 322, 327, 329, 333, 337, 340, 344, 346, 354, 357, 363, 364, 368, 372, 373, 374, 379, 380, 385, 388, 389, 392, 392, 398, 401, 405, 406, 411, 435, 436, 446, 451, 546, 548, 548, 550, 624, 625, 625, 647, 669, 671, 682, 684, 723, 725, 744, 833, 870, 884, 900, 925, 926, 951, 951, 957, 1024]}, "dispersion_cm-1": {"(ζ, 0, 0)": {"ζ = 0": [-136, 0, 0, 0, 69, 69, 71, 81, 84, 92, 95, 104, 108, 116, 118, 119, 120, 124, "…", 982, 990, 995, 1001, 1004], "ζ = 1/2*": [-137, 34, 44, 52, 57, 66, 69, 74, 81, 95, 101, 105, 108, 114, 116, "…", 984, 989, 992, 1002, 1007], "ζ = 11/12*": [-137, 49, 54, 56, 60, 64, 65, 76, 85, 95, 98, 109, 111, 114, 115, "…", 985, 987, 997, 998, 1008], "ζ = 1": [-137, 49, 55, 55, 59, 64, 64, 79, 90, 93, 93, 109, 112, 114, 115, 115, 119, 126, 134, 134, "…", 924, 985, 986, 998, 998, 1008]}, "(ζ, ζ, 0)": {"ζ = 0": [-136, 0, 0, 0, 69, 69, 71, 81, 84, 92, 95, 104, 108, 116, 118, 119, 120, 124, "…", 982, 990, 995, 1001, 1004], "ζ = 1/4*": [-137, 25, 31, 58, 60, 61, 67, 75, 80, 94, 100, 105, 108, 111, 116, "…", 981, 990, 994, 1002, 1006], "ζ = 1/2": [-137, 44, 47, 56, 56, 59, 72, 78, 78, 100, 101, 105, 107, 109, 114, "…", 980, 987, 998, 999, 1008]}, "(0, 0, ζ)": {"ζ = 0": [-104, 0, 0, 0, 69, 69, 69, 81, 81, 85, 93, 104, 108, 116, 116, 119, 120, 120, 129, 156, 156, 158, 160, "…", 905, 933, 991, 995, 1001, 1001], "ζ = 1/2*": [62, 62, 91, 91, 94, 94, 95, 106, 112, 112, 114, 122, 137, 143, 143, 150, 161, 161, 162, 178, 187, "…", 925, 929, 951, 951, 956, 1023], "ζ = 1": [-137, 49, 55, 55, 58, 64, 64, 79, 90, 93, 93, 109, 112, 114, 115, 115, 119, 126, 134, 134, "…", 924, 985, 986, 998, 998, 1008]}}, "density_of_states": {"bin_width_cm-1": 100, "percent_of_modes": [6, 19, 21, 21, 10, 4, 7, 3, 3, 6, 1], "percent_imaginary": 0.3}, "mean_frequency_cm-1": null, "zero_point_energy_meV_per_atom": null, "vibrational_entropy_J_per_K_mol_atoms": null, "isochoric_heat_capacity_J_per_K_mol_atoms": null}, "ground_state": {"method": "r²SCAN", "program": "our DFT code", "energy_above_hull_meV_per_atom": 0, "magnetic_order": "none"}, "notes_on_the_results": {"notes": ["There are imaginary modes at 3 of the 4 wavevectors that were calculated. The lowest calculated mode is 137i cm⁻¹ at the zone-boundary point q = (0, 0, 1) ≡ (1, 0, 0). It has 79% of its kinetic energy on Nb and 21% on O, and moves the atoms mostly along c. Nb moves furthest. So the crystal would distort at 0 K, unless zero-point motion prevents it. Heat can make such a structure stable, which harmonic phonons can't show.", "The sums over the modes don't count as values, since they need every mode to be real. With every imaginary mode, which is 0.3% of all, taken as a real one of the same size, the sums over the zone give a mean frequency of 373 cm⁻¹, a zero-point energy of 69.4 meV per atom, and at 298 K an entropy of 19.5 and a heat capacity of 18.8 J/(K·mol of atoms). The lowest gap in the spectrum runs from 744 to 777 cm⁻¹."]}, "run_times": {"this_property": ["Our DFT code, r²SCAN single point (35 atoms, 40 k-points): 41 s on 4 vCPUs (AMD EPYC).", "Our DFT code, r²SCAN single point, 241 runs: from 15 s (35 atoms, 40 k-points) to 67 s (70 atoms, 20 k-points) on 16 vCPUs, summing to 2.2 h.", "Our DFT code, r²SCAN DFPT permittivity and Born charges with their ground state (35 atoms, 40 k-points, further k-points of its own for the field's response): 47 s on 16 vCPUs (AMD EPYC).", "phonopy, phonon spectrum and thermal properties from given force constants (35 atoms): 21 s on 4 vCPUs (AMD EPYC).", "phonopy, phonon density of states from given force constants (35 atoms): 10 s on 4 vCPUs (AMD EPYC).", "phonopy, phonon dispersion from given force constants (35 atoms): 2 s on 4 vCPUs (AMD EPYC).", "Together these used 36 vCPU-hours."]}}